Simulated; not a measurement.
{"formula": "C5H6N4O", "space_group": "P2_1/c", "property": "refractive index and optical absorption", "method": {"name": "r²SCAN+rVV10 by independent particles, moved to HSE06's gap, without excitons, local fields, phonons or spin–orbit coupling", "program": "dft", "known_error": "In our tests on three crystals of molecules or rare-gas atoms the refractive index was 6 to 9% too high, partly because their relaxed cells are denser than the measured ones."}, "notes": ["Local fields, which are strong in a molecule or a molecular ion, would lower the index most along its bonds, and can halve the birefringence, though they hardly changed a carbonate's.", "The onsets rest on HSE06's gap, which is too narrow in such crystals, and leave out excitons, which lower a real edge and so take back much of that error, or reverse it. In our two tests, that gap lay 0.3 and 0.4 eV above the measured edge of absorption.", "Coordinates of k are in the reciprocal axes of the conventional cell.", "The remaining notes are on the crystal's structure and ground state.", "In a crystal of molecules, the gap in r²SCAN+rVV10 was typically 35 to 45% narrower than by G₀W₀ in our tests."], "caution": "The crystal's structure or ground state is in some doubt; see the notes after the results.", "structure": {"cell": {"a": 7.184, "b": 7.926, "c": 10.031, "beta": 100.6}, "sites": [["C", "4e", 0.0855, 0.1416, 0.3439], ["C", "4e", 0.1259, 0.2245, 0.9332], ["C", "4e", 0.2426, 0.2412, 0.5564], ["C", "4e", 0.2595, 0.5351, 0.9964], ["C", "4e", 0.3298, 0.7083, 0.0284], ["H", "4e", -0.0023, 0.1593, 0.2446], ["H", "4e", 0.0719, 0.0991, 0.9071], ["H", "4e", 0.2879, 0.1603, 0.1305], ["H", "4e", 0.293, 0.7236, 0.331], ["H", "4e", 0.3779, 0.5705, 0.4422], ["H", "4e", 0.4592, 0.0776, 0.7437], ["O", "4e", 0.4656, 0.5892, 0.6621], ["N", "4e", 0.1512, 0.5139, 0.8743], ["N", "4e", 0.2995, 0.6771, 0.4261], ["N", "4e", 0.3099, 0.0867, 0.5886], ["N", "4e", 0.4097, 0.7415, 0.1524]], "relaxed_in": "r²SCAN+rVV10", "starting_structure": "a measured one from the Crystallography Open Database"}, "values": {"refractive_index_at_long_wavelengths": 1.84, "electronic_permittivity": 3.38, "refractive_index_at_589_nm": 1.91, "refractive_index_at_589_nm_by_polarisation": {"at 24° from a": 1.56, "along b": 2.03, "at 35° from c": 2.09}, "birefringence_at_long_wavelengths": 0.458, "birefringence_at_589_nm": 0.531, "abbe_number": 15, "onset_of_direct_absorption_at_1_per_μm_eV": 3.62, "onset_above_band_gap_eV": 0.12, "onset_of_direct_absorption_at_10_per_μm_eV": 3.71, "direct_absorption_at_589_nm_per_μm": 0, "efficiency_of_an_ideal_solar_cell_0.5_μm_thick_by_direct_absorption_percent": 0.8}, "ground_state": {"method": "r²SCAN+rVV10", "program": "dft", "energy_above_hull_meV_per_atom": 282, "magnetic_order": "none"}, "notes_on_the_results": {"notes": ["Every transition is moved up by 0.97 eV, which makes the least direct gap 3.58 eV, as in HSE06. The band gap in HSE06 is 3.51 eV, and without phonons nothing is absorbed between the two.", "The transition across r²SCAN+rVV10's least direct gap, at the zone-boundary point k = (0.5, 0, 0), is forbidden or nearly so: its Kane energy 2|p|²/m is under 0.01 eV. The first transition at that point whose mean Kane energy is 1 eV or more lies 1.96 eV higher.", "The polarisations' onsets lie close together: their spread, from where one reaches 1 per μm to where all do, is 0.02 eV.", "Up to 11 eV, the mean ε₂, smoothed by 0.1 eV, has peaks of 3.9 at 4.0 eV, 5.0 at 5.8 eV and 4.1 at 7.0 eV.", "The remaining notes are on the crystal's structure and ground state.", "Its volume ends 5% smaller than in the measured structure from which it began. The calculation leaves out thermal and zero-point expansion.", "Learned potentials relaxed some other structures of this formula and put them higher, and DFT didn't calculate them, so one may still be lower."]}, "run_times": {"this_property": ["HSE06 single point with band energies (64 atoms, 24 k-points, bands at 4 k-points): 43 s on 32 vCPUs (Intel Xeon).", "r²SCAN+rVV10 single point with independent-particle optics (64 atoms, 36 k-points, 248 bands, k·p interpolation between the k-points): 61 s on 16 vCPUs (Intel Xeon).", "r²SCAN+rVV10 single point with independent-particle optics (64 atoms, 36 k-points, 1 k-point for the optics, 87 empty bands): 19 s on 16 vCPUs (Intel Xeon).", "Together these used 44 vCPU-minutes."]}}